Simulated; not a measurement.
{"film": "amorphous SrTiO₃", "guest": "Rb", "method": "Plane-wave PAW DFT in our DFT code, at Γ, in fixed periodic cells with one added atom of the guest. Many starts were proposed by a learned potential, and r²SCAN found every structure here, with a cutoff of 330 eV, coarse grids and a held total spin. Energies are single points at those structures, with a free spin and the program's search for lower electronic states, in r²SCAN, r²SCAN+rVV10 and PBEsol at 570 eV, and in HSE06 and DD-PBE0 at 510 eV. (The cutoffs are smooth, and the program's warnings quote their upper ends, 10% higher.) Another method may prefer another site, spin or path than r²SCAN's. DD-PBE0 is PBE0 with 1/ε∞ of exact exchange, here 0.26. A full shell with a wide gap was tested for a magnetic state only in r²SCAN. There is no spin–orbit coupling, and no thermal or zero-point term. A cell's highest filled and lowest empty Kohn–Sham levels are given where they lie at the guest, shifted for its images, which can put them outside the gap.", "cells": "The film is modelled by 6 periodic cells, with no surface, which were chosen from 8 for a low energy and a wide gap. First the learned potential PET-MAD-S 1.6 quenched them from the melt at a median rate of about 60 K/ps, with springs to keep hot anions from pairing. r²SCAN, in an earlier build of our DFT code, then aged each by keeping whichever of over 100 local disturbances lowered it, and r²SCAN+rVV10 relaxed it to zero stress. This record uses 2 of them.", "check_against_measurements": "We found no measured energy of solution or charge level to check these against. Ten ions' bonds in silica, two silicate glasses and As₂Se₃ were a mean of 3.7% from those in X-ray absorption, and mostly too long, which missed our mark of 3%. The measured ions have compensating charges nearby, which these lack, and six are in a glass of another composition.", "known_errors": "Cells scatter by a median 0.14 eV, and in 10 trials another seed's first search moved the stablest energy by a mean of 0.15 eV (each about 6% of a typical one), and at worst by 0.65 eV. In cells four times as large, 9 energies at charge +1 moved by a mean of 0.02 eV (about 1%), 16 at +2 by 0.10 eV (2%), and 10 at higher charges by 0.25 eV (5%), and at worst by 0.53 eV. About a tenth of charged sites have a potential that is centred away from the guest, and can be further off. VASP's r²SCAN, at the same structures, differed from 21 energies of solution by a mean of 0.04 eV (1.5%). A search twice as hard found a site over 0.1 eV lower for 16 of 81 charges, and ended that much higher for 3. Real films have rarer and deeper sites, and other defects, than a few small cells do, and their density may differ.", "film_alone": {"atoms_in_a_cell": {"O": 63, "Sr": 21, "Ti": 21}, "density_g_per_cm3": 4.22, "r²SCAN_permittivity_at_Γ_as_a_median_of_three_cells": {"static": 15.32, "optical": 3.8}, "gap_at_Γ_eV": {"r²SCAN": 3.57, "r²SCAN+rVV10": 3.56, "PBEsol": 3.17, "HSE06": 4.8, "DD-PBE0": 5.67}}, "definitions": "An energy of solution is that of moving one atom from its own crystal (bcc Rb, relaxed in each semilocal method on a dense mesh), or from the vacuum, to the lowest site found in a cell. Any electrons go to or from the middle of that method's gap. A real contact sets another Fermi level, and each eV higher adds the charge × 1 eV, so a negative energy needn't mean that the metal dissolves. A charge is the whole cell's, and needn't be the guest's oxidation state. Its images are corrected by Kumagai and Oba's scheme. Charges from 0 to +1 were tried. A learned potential relaxed over 100 starts in a cell, in its voids and its bonds, and at each charge r²SCAN relaxed the lowest few and some others. The guest replaces no atom, so a slow reaction with the film could end lower. A charge has values only if r²SCAN leaves no loose electron, hole or spin in the film in at least half of the cells, though the film's own bonds may take up or give a pair of electrons. A level under 0 or over the gap lies in a band. Two of the film's atoms count as bonded up to 0.33 Å over their covalent radii's sum, unless both are Si, Ge, B or P and they share two or more N, O or C neighbours. A bond is listed as broken or made only if their distance also changes by over 0.5 Å, and a metal's contacts with metals, Si or Ge aren't listed.", "stablest_charge_at_mid-gap": {"r²SCAN": "+1", "r²SCAN+rVV10": "+1", "PBEsol": "+1", "HSE06": "+1", "DD-PBE0": "+1"}, "its_mean_energy_of_solution_eV": {"from_its_crystal": {"r²SCAN": -1.46, "r²SCAN+rVV10": -1.76, "PBEsol": -1.36}, "from_the_free_atom": {"r²SCAN": -2.2, "r²SCAN+rVV10": -2.58, "PBEsol": -2.19, "HSE06": -1.97, "DD-PBE0": -2.03}}, "references'_moments_μB": {"the_free_atom": 1.0}, "methods_agree_on": {"the_sign_from_its_crystal": true, "the_sign_from_the_free_atom": true}, "by_charge": {"+1": {"mean_from_its_crystal_eV": {"r²SCAN": -1.46, "r²SCAN+rVV10": -1.76, "PBEsol": -1.36}, "mean_from_the_free_atom_eV": {"r²SCAN": -2.2, "r²SCAN+rVV10": -2.58, "PBEsol": -2.19, "HSE06": -1.97, "DD-PBE0": -2.03}, "r²SCAN_lowest_sites": {"cell 1": {"from_its_crystal_eV": -1.83, "charge_correction_in_that_eV": 0.13, "film's_bonds_changed": {"broken": {"Sr–O": 12, "Ti–O": 2}, "made": {"Sr–O": 9, "Ti–O": 2}}, "neighbours_Å": "O 2.68, O 2.77, O 2.80, O 2.82, O 2.92, O 2.99, O 3.20, Sr 3.45", "guest's_Bader_charge_e": 0.83, "cell's_moment_μB": 0, "atoms_within_3.6_Å_of_the_guest_xyz": "O -1.73 1.98 0.52; O -1.21 -2.00 -1.49; O 2.02 0.38 1.90; O 1.52 -1.80 -1.55; O -0.30 -2.74 0.99; O 2.26 1.08 -1.63; O -0.55 2.16 -2.30; Ti -2.10 -2.60 0.15; Sr 2.36 2.50 0.36; Ti 2.89 -0.68 -1.82"}, "cell 2": {"from_its_crystal_eV": -1.08, "charge_correction_in_that_eV": 0.13, "film's_bonds_changed": {"broken": {"Ti–O": 1, "Sr–O": 4}, "made": {"Sr–O": 7}}, "neighbours_Å": "O 2.63, O 2.74, O 2.75, O 2.86, O 2.90, O 3.11, O 3.25, O 3.31, O 3.38", "guest's_Bader_charge_e": 0.84, "cell's_moment_μB": 0, "atoms_within_3.6_Å_of_the_guest_xyz": "O -0.60 -1.80 1.83; O 0.80 -1.46 -2.18; O -1.75 0.42 -2.08; O -0.53 2.29 1.62; O 2.20 1.24 1.43; O -2.85 1.06 0.65; O 3.08 -0.48 -0.92; O -2.79 -1.77 0.04; O 1.58 1.15 -2.75; Ti 1.06 2.01 2.58; Ti -3.10 -0.55 -1.45; Ti 2.33 -0.43 -2.64"}}}}, "charges_with_no_value": {"0": "In r²SCAN an electron lies in the film, away from the guest, in most or all of the cells."}, "run_times": ["the guest's starting places, by geometry alone, 2 runs: 6 to 8 s each on 4 vCPUs (AMD EPYC 9755).", "relaxations with a learned potential, and not DFT, 8 runs (106 atoms): 5 to 22 s each on one shared H100.", "relaxations at each charge, in r²SCAN at the searches' cutoff, in our DFT code, 2 runs (106 atoms): 43 to 55 s each on one H100.", "single points in r²SCAN, then r²SCAN+rVV10, then PBEsol, with the search for lower states, in our DFT code, 4 runs (105 to 106 atoms): 117 to 195 s each on 8 vCPUs (AMD EPYC, AMD EPYC 9755).", "single points in HSE06, then DD-PBE0, with the search for lower states, in our DFT code, 2 runs (105 atoms): 17 to 21 s each on one H200.", "relaxations at each charge, in r²SCAN at the searches' cutoff, in our DFT code: 2 s on 4 vCPUs (AMD EPYC 9755).", "single points in HSE06, then DD-PBE0, with the search for lower states, in our DFT code, 2 runs (106 atoms): 19 to 27 s each on one H100.", "relaxations of the film with the guest taken out, in r²SCAN at the searches' cutoff, in our DFT code, 2 runs (105 atoms): 80 to 96 s each on 4 vCPUs (AMD EPYC 9755).", "single points in r²SCAN, with the search for lower states, in our DFT code, 2 runs (105 atoms): 91 to 145 s each on 8 vCPUs (AMD EPYC 9755).", "the free atom in r²SCAN, in our DFT code (1 atoms): 24 s on 8 vCPUs (AMD EPYC).", "the free atom in r²SCAN+rVV10, in our DFT code (1 atoms): 31 s on 8 vCPUs (AMD EPYC).", "the free atom in PBEsol, in our DFT code (1 atoms): 10 s on 8 vCPUs (AMD EPYC).", "the free atom in HSE06, in our DFT code (1 atoms): 27 s on 8 vCPUs (AMD EPYC).", "the free atom in DD-PBE0, in our DFT code (1 atoms): 57 s on 8 vCPUs (AMD EPYC 9755).", "the guest's own crystal, relaxed in r²SCAN, in our DFT code (1 atoms): 12 s on 8 vCPUs (AMD EPYC).", "the guest's own crystal, relaxed in r²SCAN+rVV10, in our DFT code (1 atoms): 15 s on 8 vCPUs (AMD EPYC).", "the guest's own crystal, relaxed in PBEsol, in our DFT code (1 atoms): 9 s on 8 vCPUs (AMD EPYC)."]}